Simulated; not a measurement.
{"formula": "CrWF6", "space_group": "R-3", "property": "magnetocrystalline anisotropy and orbital moments", "method": {"name": "r²SCAN with spin–orbit coupling, in the projected form, by second variation, without the spins' canting", "program": "dft", "known_error": "On insulators with first-row d³ or high-spin d⁵ ions in our tests, it missed the measured anisotropy by up to 0.35 meV per magnetic atom. On eight of those in the DFT code, second variation missed by up to 0.13 meV, which was half of that crystal's measured value, and gave the wrong sign for one with a tiny anisotropy. r²SCAN has no unique form for spins that can tilt. On 60 random magnets with small cells, in the DFT code but with older PAW data and coarser k-meshes, the spin–orbit part in its multicollinear form, which we trust less, differed from the projected form's by a median of 21%, and had the other sign for 6."}, "notes": ["These values belong to the calculated collinear order, which may well not be the real one, and another order would have others.", "In the calculated order, spins are opposed in all of the Cr–W pairs at 3.74 Å and in none of the Cr–Cr pairs at 5.06 Å. The real crystal's pattern can be another.", "With so heavy an element, second variation can be a third off a self-consistent result.", "With 4d and 5d ions we have set three insulators against measurements, whose sizes are uncertain by a factor of two or three. For SrRu₂O₆ and NaOsO₃ r²SCAN gave the measured easy axis, but a smaller size, by up to about five times, or fifteen with canting left out. For (NH₄)₂ReF₆, with rubidium standing in for its ammonium, it gave about twice the size that a powder's susceptibility suggests, and the other sign.", "The anisotropy is for 0 K, and includes the dipolar energy. We haven't tested the orbital moments against measurements.", "The remaining notes are on the crystal's structure and ground state.", "The gap in r²SCAN+U may be too narrow, but a U on Mo or W can also open a gap in a crystal that is really a metal.", "The magnetic orders were compared without spin–orbit coupling, which is strong on W, and can change which is lowest.", "r²SCAN+U can choose the wrong magnetic order, or give one to a crystal that really has none."], "caution": "The crystal's structure or ground state is in some doubt; see the notes after the results.", "values": {"anisotropy_constant_MJ_per_m3": -4.69, "anisotropy_energy_meV_per_magnetic_atom": -1.5, "easy_plane_at_right_angles_to": "c", "direction_is_clear_of_the_known_error": false, "orbital_moments_μB": {"spins along c": {"Cr": -0.015, "W": -0.246, "F": 0.003}, "spins along a": {"Cr": -0.015, "W": -0.257, "F": 0.003}}}, "structure": {"cell": {"a": 5.065, "c": 13.957}, "sites": [["Cr", "3a", 0, 0, 0], ["W", "3b", 0, 0, 0.5], ["F", "18f", 0.0159, 0.3715, 0.7463]], "relaxed_in": "r²SCAN+U (U = 1 eV on Cr and 3 eV on W)", "starting_structure": "a calculated one from the Alexandria database"}, "ground_state": {"method": "r²SCAN+U", "program": "dft", "energy_above_hull_meV_per_atom": 0, "magnetic_order": "ferrimagnetic", "kind_of_order_is_decided_in_this_method": false}, "notes_on_the_results": {"notes": ["Spin–orbit coupling is added to the collinear state by second variation. In r²SCAN the spin moments within atomic spheres are Cr 2.30, W −1.47 μB. This calculation leaves out the U, so its moments and gap differ from the ground state's. The magnetic atoms are taken to be those of Cr and W. Without spin–orbit coupling, and on a rough k-mesh, the gap is about 1.1 eV.", "The spins come out lying in the plane at right angles to c. Along c they cost 1.51 meV per magnetic atom more, so K = −4.69 MJ/m³.", "In meV per magnetic atom, the energy along a less that along c is made of −1.51 from spin–orbit coupling in second variation and −0.01 from the dipolar fields between the atoms (without a sample's shape). Half the change in each element's spin–orbit energy is Cr +0.04, W −1.61, F −0.01. That splits what two elements cause together equally between them, and would add up to the first part if second order were exact.", "Orbital moments are means over a site's atoms, projected on orthogonalised (Löwdin) atomic orbitals, in second variation, and positive where parallel to the atom's spin.", "The dipolar part is summed over the spin density of the run without spin–orbit coupling. It leaves out each atom's field on itself, taking an atom to be all the points that lie nearest to it.", "In its projected form, r²SCAN sees the spin density only along the direction that is being tested, so a tilt of the spins away from that direction has no exchange field. Symmetry lets the spins cant when they lie along some of these directions. The projected form leaves out the energy of that canting, which can exceed the whole anisotropy, and reverse its sign. Second variation in the multicollinear form, which includes canting but can also give an ion a false anisotropy, above all one of spin ½, doesn't hold here, since the spins respond too strongly in it.", "The finest k-mesh has 784 points, with a smearing of 0.05 eV. The directions are compared by their free energies at that smearing. The PAW data and the cutoff, of 627 eV, are the defaults of the DFT code.", "The remaining notes are on the crystal's structure and ground state.", "The magnetic order is undecided, since the lowest states are too close to rank with confidence."]}, "run_times": {"this_property": ["r²SCAN single point (8 atoms, 98 k-points, spin-polarised): 18 s on 4 vCPUs (Intel Xeon).", "NumPy and SciPy, dipolar sum over the spin density: 7 s on 4 vCPUs (Intel Xeon).", "r²SCAN single point with force-theorem magnetic anisotropy, continued from the converged state, 3 runs (8 atoms, 98 k-points, spin-polarised): from 33 s to 2.0 min (784-point k-mesh for the non-self-consistent bands) on 4 vCPUs (Intel Xeon), summing to 4.5 min.", "Together these used 20 vCPU-minutes."]}}